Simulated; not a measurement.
{"formula": "TiTa4Fe5", "space_group": "P4/mmm", "property": "relaxed structure and formation energy", "method": {"name": "r²SCAN", "program": "our DFT code", "known_error": "On magnetic metals in our tests, it missed measured formation enthalpies by 0.08 eV per atom and volumes by 2% on average. Its competing phases and elements may have used any of our builds. Put on one zero, their energies agreed within 0.13 meV per atom in nine of ten, but about one magnetic run in fifty ended in another state."}, "notes": ["A learned potential took the relaxation's first steps, and DFT finished it. No distortion of lower symmetry was looked for, except any that an order of spins or orbitals brings, so the crystal may be unstable against one.", "The values with spin–orbit coupling rest on a further run, with no atom moved and the spins started along c. All the others leave it out. In our tests on six compounds, our DFT code and VASP differed by 0.01 eV per atom on average in the coupling's effect on the formation energy.", "The hull is built from a list of measured and predicted phases of these elements, in the same method. Most of those were relaxed by a learned potential and then loosely by DFT, which in a few left the potential's cell as it was.", "In our tests the cohesive energies of 22 transition metals missed by 0.4 eV per atom on average, and a compound carries its elements' errors in proportion.", "The states at the Fermi level are averaged over about 0.1 eV.", "A label such as Ta1 counts that element's sites, in the structure's order.", "The formation energy is relative to ω-Ti (lower in r²SCAN than its usual form), bcc Ta and ferromagnetic bcc Fe.", "Our list of phases has no other structure of this formula, so none was compared.", "r²SCAN puts the magnetic metals Cr, Fe and Co too low in energy beside many of their compounds, so one that has been made can seem unstable, most of all where that element is among its competing phases. In our tests, the formation energies of CoSb, Co₂P, Zr₂Co, HfCo₂, FeGe, FeSi and Cr₃Si lay about 0.1 to 0.2 eV per atom above measured ones, but those of Pt's alloys with Cr or Fe (CrPt₃, FePt, FePt₃ and Fe₃Pt) lay about as far below.", "r²SCAN can give a metal moments that are too large, or that the real one lacks, and can choose the wrong order."], "structure": {"cell": {"a": 3.046, "c": 15.234}, "sites": [["Ti", "1a", 0, 0, 0], ["Ta", "2g", 0, 0, 0.1965], ["Ta", "2g", 0, 0, 0.3988], ["Fe", "1d", 0.5, 0.5, 0.5], ["Fe", "2h", 0.5, 0.5, 0.0983], ["Fe", "2h", 0.5, 0.5, 0.2983]], "relaxed_in": "r²SCAN", "before_relaxation": {"source": "a calculated one from the Alexandria database", "space_group": "P4/mmm", "cell": {"a": 3.042, "c": 15.25}, "sites": [["Ti", "1a", 0, 0, 0], ["Ta", "2g", 0, 0, 0.1958], ["Ta", "2g", 0, 0, 0.3985], ["Fe", "1d", 0.5, 0.5, 0.5], ["Fe", "2h", 0.5, 0.5, 0.0965], ["Fe", "2h", 0.5, 0.5, 0.2969]]}}, "values": {"formation_energy_eV_per_atom": -0.081, "energy_above_hull_meV_per_atom": 43, "cohesive_energy_eV_per_atom": 6.06, "band_gap_eV": 0.0, "states_at_fermi_level_per_eV_per_atom": 0.61, "unenhanced_sommerfeld_coefficient_mJ_per_K2_per_mol_of_atoms": 1.44, "density_g_per_cm3": 12.35, "volume_Å3_per_atom": 14.13, "magnetic_order": "ferrimagnetic", "kind_of_order_is_decided_in_this_method": true, "net_moment_μB_per_formula_unit": 3.99, "formation_energy_with_spin_orbit_eV_per_atom": -0.092, "band_gap_with_spin_orbit_eV": 0.0, "states_at_fermi_level_with_spin_orbit_per_eV_per_atom": 0.6, "dimensions_of_bonding": 3, "is_polar": false, "nearest_neighbours_Å": {"Ta–Fe": 2.62, "Ti–Fe": 2.62}, "neighbours": {"Ti": "8 Fe at 2.62 Å, 2 Ta at 2.99 Å and 4 Ti at 3.05 Å", "Ta1": "8 Fe (4 at 2.62 and 4 at 2.65 Å), 1 Ti at 2.99 Å and 5 Ta (4 at 3.05 and 1 at 3.08 Å)", "Ta2": "8 Fe (4 at 2.64 and 4 at 2.65 Å) and 6 Ta (4 at 3.05 and 2 at 3.08 Å)", "Fe1": "8 Ta at 2.65 Å and 6 Fe (4 at 3.05 and 2 at 3.07 Å)", "Fe2": "4 Ta at 2.62 Å, 4 Ti at 2.62 Å and 6 Fe (1 at 2.99 and 5 at 3.05 Å)", "Fe3": "8 Ta (4 at 2.64 and 4 at 2.65 Å) and 6 Fe (5 at 3.05 and 1 at 3.07 Å)"}, "lowest_mixture_of_other_formulas": [{"formula": "Ta7Fe6", "space_group": "R-3m", "share_of_atoms": 0.65, "formation_energy_eV_per_atom": -0.089, "structure_is_from": "the Materials Project"}, {"formula": "TiFe2", "space_group": "Fd-3m", "share_of_atoms": 0.3, "formation_energy_eV_per_atom": -0.218, "structure_is_by_analogy": true}, {"formula": "Ta", "space_group": "P-42_1m", "share_of_atoms": 0.05, "formation_energy_eV_per_atom": -0.01, "lies_below_the_elements_reference": true, "structure_is_from": "the Materials Project"}], "energy_above_that_mixture_meV_per_atom": 43}, "notes_on_the_results": {"notes": ["The TiFe₂ in the mixture lies 7 meV per atom below a measured form, which is in space group P6_3/mmc (COD 1539904)."]}, "run_times": {"relaxation_and_ground_state": ["The learned potential PET-OMat, first guess at the structure, which DFT may not use (10 atoms): 9 s on 4 vCPUs (AMD EPYC).", "Our DFT code, r²SCAN single point, 2 runs (10 atoms, spin-polarised): 24 s (64 k-points) and 59 s (288 k-points, light settings) on 4 vCPUs (AMD EPYC).", "Our DFT code, r²SCAN single point, 3 runs (20 atoms, spin-polarised, light settings): from 36 s (200 k-points) to 41 s (196 k-points) on 16 vCPUs (AMD EPYC), summing to 1.9 min.", "Our DFT code, r²SCAN relaxation, 3 runs (spin-polarised, 6 steps): from 17 s (10 atoms, 288 k-points) to 47 s (20 atoms, 140 k-points) on 16 vCPUs (AMD EPYC), summing to 89 s.", "Our DFT code, r²SCAN single point, 24 runs (10 atoms, light settings): from 14 s (324 k-points) to 33 s (324 k-points, spin-polarised) on 4 vCPUs (AMD EPYC), summing to 9.8 min.", "Our DFT code, r²SCAN single point, 19 runs (spin-polarised): from 14 s (10 atoms, 676 k-points) to 89 s (20 atoms, 384 k-points) on 16 vCPUs (AMD EPYC), summing to 9.4 min.", "Our DFT code, r²SCAN single point with band energies (10 atoms, 768 k-points, bands at 162 k-points, spin-polarised): 23 s on 16 vCPUs (AMD EPYC).", "Our DFT code, r²SCAN single point with density of states (10 atoms, 162 k-points, 1,296-point k-mesh for the density of states, spin-polarised): 15 s on 16 vCPUs (AMD EPYC).", "Our DFT code, r²SCAN+SOC single point with density of states (10 atoms, 162 k-points, 1,296-point k-mesh for the density of states): 35 s on 16 vCPUs (AMD EPYC).", "Together these used 4.5 vCPU-hours."]}}